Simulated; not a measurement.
{"formula": "BaY2Te4", "space_group": "Pnma", "property": "electronic permittivity and Born charges", "method": {"name": "HSE06 perturbation theory, with the ions held, on the structure from r²SCAN+rVV10", "program": "dft", "known_error": "In our tests of HSE06 on 19 crystals without moments, the electronic permittivity was typically 2% from the measured one, and at worst 35% too low."}, "notes": ["The indices and the reflectance, at normal incidence, hold well below the gap and above the vibrations, and the polarisability is by Clausius and Mossotti's relation. A single permittivity is a mean over directions, and the single index and the reflectance follow from the mean electronic permittivity. The principal indices are listed lowest first, and the birefringence is their spread.", "Tensors have x along a and y in the plane of a and b, and a Born tensor is that of the atom at its site's listed position, with a row for each direction of the field. An element's sites are numbered in the structure's order.", "The structure's stability wasn't tested in HSE06.", "The values leave out spin–orbit coupling.", "The remaining notes are on the crystal's structure and ground state.", "Without spin–orbit coupling, a narrow gap in r²SCAN+rVV10 of a compound of Sb, Te, Hg or Tl can be too wide as well as too narrow.", "With spin–orbit coupling a gap in r²SCAN+rVV10 is usually too narrow, so it needn't be nearer the real one than the gap without."], "caution": "Some of these results are doubtful; see the notes after them.", "structure": {"cell": {"a": 13.708, "b": 4.458, "c": 16.193}, "sites": [["Ba", "4c", 0.2385, 0.25, 0.1695], ["Y", "4c", 0.059, 0.25, 0.3906], ["Y", "4c", 0.0815, 0.25, 0.9036], ["Te", "4c", 0.0914, 0.25, 0.5765], ["Te", "4c", 0.2956, 0.25, 0.8387], ["Te", "4c", 0.3723, 0.25, 0.5292], ["Te", "4c", 0.4726, 0.25, 0.284]], "relaxed_in": "r²SCAN+rVV10", "starting_structure": "a measured one from the Crystallography Open Database"}, "values": {"electronic_permittivity": 7.18, "refractive_index": 2.68, "principal_refractive_indices": [2.641, 2.69, 2.705], "birefringence": 0.064, "reflectance_below_the_gap": 0.208, "electronic_polarisability_Å3_per_formula_unit": 39.7, "electronic_permittivity_tensor": [[6.97, 0, 0], [0, 7.32, 0], [0, 0, 7.24]], "born_charges_e": [{"site": "Ba", "mean": 2.76, "tensor": [[3.03, 0, -0.05], [0, 2.42, 0], [0.15, 0, 2.83]]}, {"site": "Y1", "mean": 3.83, "tensor": [[3.13, 0, -0.14], [0, 4.15, 0], [-0.03, 0, 4.2]]}, {"site": "Y2", "mean": 3.73, "tensor": [[3.34, 0, -0.43], [0, 4.3, 0], [-0.32, 0, 3.54]]}, {"site": "Te1", "mean": -2.51, "tensor": [[-2.28, 0, -0.22], [0, -2.76, 0], [-0.04, 0, -2.49]]}, {"site": "Te2", "mean": -2.63, "tensor": [[-3.06, 0, -0.13], [0, -2.82, 0], [-0.11, 0, -2.02]]}, {"site": "Te3", "mean": -2.52, "tensor": [[-2.06, 0, 0.2], [0, -2.84, 0], [0.08, 0, -2.67]]}, {"site": "Te4", "mean": -2.64, "tensor": [[-2.1, 0, 0.53], [0, -2.45, 0], [0.57, 0, -3.38]]}]}, "ground_state": {"method": "r²SCAN+rVV10", "program": "dft", "energy_above_hull_meV_per_atom": 0, "magnetic_order": "none"}, "notes_on_the_results": {"notes": ["Those differ slightly, which adds to the error of any difference between the runs, and can by itself fail a check.", "The field's k-mesh was a little too coarse. So HSE06's response is corrected by two thirds of the change that r²SCAN shows from that mesh to a converged one, since HSE06's electronic permittivity changed by about that share in our tests. Uncorrected, the mean electronic permittivity is 6.98.", "Where the gap without exact exchange is narrow or closed, as it is here, HSE06's electronic permittivity can be far off.", "The remaining notes are on the crystal's structure and ground state.", "The ground state's band edges weren't searched for again with spin–orbit coupling, so its gap with that may be too wide."]}, "run_times": {"this_property": ["HSE06 single point (28 atoms, 8 k-points): 53 s on 16 vCPUs (Intel Xeon).", "HSE06 DFPT permittivity and Born charges with their ground state (28 atoms, 8 k-points): 33 min on 32 vCPUs (AMD EPYC).", "r²SCAN DFPT permittivity and Born charges with their ground state (28 atoms, 8 k-points): 8.1 min on 16 vCPUs (Intel Xeon).", "r²SCAN DFPT permittivity and Born charges with their ground state (28 atoms, 24 k-points, further k-points of its own for the field's response): 2.7 min on 16 vCPUs (AMD EPYC).", "Together these used 21 vCPU-hours."]}}